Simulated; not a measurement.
{"material": "amorphous Sm₂O₃ on GaN", "family": "amorphous insulators on GaN and silicon carbide", "design": {"channel": "GaN", "host": "Sm", "guest": null, "share": 0.1, "nitrogen": 0}, "what": "one periodic stack of amorphous Sm₂O₃ and GaN(0001), with two interfaces", "formula": "Ga120Sm40H18N120O69", "method": "Quenched from the melt with the learned potential PET-MAD, and partly relaxed in r²SCAN (our DFT code) with the channel's inner planes held. The barriers use this stack's line-up, HSE06 edges for the channel, and dielectric-dependent PBE0 edges for the vibrating glass. The channel is two mirrored halves, whose backs are capped with hydrogen and face each other across a gap.", "check_against_measurements": {"summary": "Barriers for holes were compared with 18 photoemission values from three groups, mostly of simple oxides on GaN. A change of insulator within one group's values was 0.63 eV off, against 1.03 eV for predicting no change, but among the metal oxides alone it was hardly better than predicting no change. Barriers for electrons failed the same check (1.6 eV off, no better than no change), and oxynitrides, the interface's own dipole and the other properties are unchecked.", "properties": {"barrier for holes": {"bar": "missed, with an error in a change of 0.63 eV, where 0.5 was allowed and predicting no change gives 1.03", "least_change_taken_as_resolved": "0.65 eV"}}, "failed": {"barrier for electrons": "an error in a change of 1.63 eV, against a bar of 0.50 and 1.60 for predicting no change"}}, "known_limit": "Against 12 measured cases on GaN and SiC, ten of this method's conduction edges were within about 0.8 eV, as often high as low. MgO's was about 3 eV too low, and that of an oxide of Al and Ti 1.5 eV too high. So a change in the barrier for electrons between insulators was no better than predicting none. Where our DFT code holds a lanthanide's 4f shell in the core, it uses pslibrary's PAW files with an added f projector. That projector was set by agreement with VASP, so a repeat in VASP isn't wholly independent.", "caveats": ["The learned potential treated Sm as Y. DFT has Sm with its 4f shell in the core, so the edges leave out any 4f levels.", "By our own rule, a cell is partly crystallised if its cations' strongest Bragg peak is over half a perfect crystal's. Glassy ones have 0.15 to 0.4 of it, and some lie between.", "The hybrid's gaps of these glasses can miss those of real films by about 2 eV either way. Silica's is 9.9 eV against a measured 8.9 (Afanas'ev and Stesmans, 2000), and MgO's barriers on GaN are 2.3 eV for holes and 0.1 for electrons, against a measured 1.2 and 2.8 (Supardan and colleagues, 2019)."], "quench_ps": 13.8, "partly_crystallised": false, "strongest_bragg_peak_of_the_cations": 0.351, "barriers_ev": {"electrons": 1.672, "holes": 0.186}, "r2scan_gap_at_one_k_point_ev": 1.87, "largest_force_left_ev_angstrom": 0.831, "structure_from_learned_potential": {"lattice_angstrom": [[9.567, 5.524, 0.0], [-9.567, 5.524, 0.0], [0.0, 0.0, 45.78]], "sites_fractional": [["Ga", 0.0022, 0.5044, 0.6047], ["Ga", 0.1778, 0.8414, 0.6131], ["Ga", 0.9993, 0.9974, 0.6158], ["Ga", 0.1746, 0.3421, 0.6143], ["Ga", 0.3409, 0.6735, 0.6143], ["Ga", 0.3295, 0.1665, 0.6143], ["Ga", 0.5003, 0.4966, 0.6141], ["Ga", 0.6622, 0.8256, 0.613], ["Ga", 0.5135, 0.0026, 0.6127], ["Ga", 0.6638, 0.331, 0.6146], ["Ga", 0.8322, 0.6668, 0.6142], ["Ga", 0.8337, 0.1669, 0.6049], ["N", 0.1705, 0.6699, 0.5988], ["N", 0.344, 0.006, 0.5994], ["N", 0.1617, 0.1679, 0.5998], ["N", 0.3377, 0.5053, 0.5993], ["N", 0.5032, 0.8337, 0.5975], ["N", 0.4992, 0.3302, 0.5991], ["N", 0.6674, 0.6625, 0.5984], ["N", 0.8333, 0.9984, 0.5996], ["N", 0.6715, 0.1729, 0.5972], ["N", 0.832, 0.499, 0.5993], ["N", 0.0035, 0.8339, 0.6002], ["N", 0.0031, 0.3359, 0.5989], ["Ga", 0.1702, 0.6698, 0.5554], ["Ga", 0.3353, 0.0019, 0.5567], ["Ga", 0.1661, 0.1664, 0.557], ["Ga", 0.3349, 0.5013, 0.5568], ["Ga", 0.5005, 0.8333, 0.5559], ["Ga", 0.4991, 0.3328, 0.5568], ["Ga", 0.6661, 0.6653, 0.5564], ["Ga", 0.8334, 0.9971, 0.5558], ["Ga", 0.6648, 0.1673, 0.5549], ["Ga", 0.8304, 0.4998, 0.5557], ["Ga", 0.0003, 0.8334, 0.5571], ["Ga", 0.0023, 0.3335, 0.5545], ["N", 0.0, 0.5, 0.5422], ["N", 0.1667, 0.8333, 0.5422], ["N", 0.0, 0.0, 0.5422], ["N", 0.1667, 0.3333, 0.5422], ["N", 0.3333, 0.6667, 0.5422], ["N", 0.3333, 0.1667, 0.5422], ["N", 0.5, 0.5, 0.5422], ["N", 0.6667, 0.8333, 0.5422], ["N", 0.5, 0.0, 0.5422], ["N", 0.6667, 0.3333, 0.5422], ["N", 0.8333, 0.6667, 0.5422], ["N", 0.8333, 0.1667, 0.5422], ["Ga", 0.0, 0.5, 0.4994], ["Ga", 0.1667, 0.8333, 0.4994], ["Ga", 0.0, 0.0, 0.4994], ["Ga", 0.1667, 0.3333, 0.4994], ["Ga", 0.3333, 0.6667, 0.4994], ["Ga", 0.3333, 0.1667, 0.4994], ["Ga", 0.5, 0.5, 0.4994], ["Ga", 0.6667, 0.8333, 0.4994], ["Ga", 0.5, 0.0, 0.4994], ["Ga", 0.6667, 0.3333, 0.4994], ["Ga", 0.8333, 0.6667, 0.4994], ["Ga", 0.8333, 0.1667, 0.4994], ["N", 0.1667, 0.6667, 0.4854], ["N", 0.3333, 1.0, 0.4854], ["N", 0.1667, 0.1667, 0.4854], ["N", 0.3333, 0.5, 0.4854], ["N", 0.5, 0.8333, 0.4854], ["N", 0.5, 0.3333, 0.4854], ["N", 0.6667, 0.6667, 0.4854], ["N", 0.8333, 1.0, 0.4854], ["N", 0.6667, 0.1667, 0.4854], ["N", 0.8333, 0.5, 0.4854], ["N", 0.0, 0.8333, 0.4854], ["N", 1.0, 0.3333, 0.4854], ["Ga", 0.1667, 0.6667, 0.4427], ["Ga", 0.3333, 1.0, 0.4427], ["Ga", 0.1667, 0.1667, 0.4427], ["Ga", 0.3333, 0.5, 0.4427], ["Ga", 0.5, 0.8333, 0.4427], ["Ga", 0.5, 0.3333, 0.4427], ["Ga", 0.6667, 0.6667, 0.4427], ["Ga", 0.8333, 1.0, 0.4427], ["Ga", 0.6667, 0.1667, 0.4427], ["Ga", 0.8333, 0.5, 0.4427], ["Ga", 0.0, 0.8333, 0.4427], ["Ga", 1.0, 0.3333, 0.4427], ["N", 0.0, 0.5, 0.4287], ["N", 0.1667, 0.8333, 0.4287], ["N", 0.0, 0.0, 0.4287], ["N", 0.1667, 0.3333, 0.4287], ["N", 0.3333, 0.6667, 0.4287], ["N", 0.3333, 0.1667, 0.4287], ["N", 0.5, 0.5, 0.4287], ["N", 0.6667, 0.8333, 0.4287], ["N", 0.5, 0.0, 0.4287], ["N", 0.6667, 0.3333, 0.4287], ["N", 0.8333, 0.6667, 0.4287], ["N", 0.8333, 0.1667, 0.4287], ["Ga", 0.0, 0.5, 0.386], ["Ga", 0.1667, 0.8333, 0.386], ["Ga", 0.0, 0.0, 0.386], ["Ga", 0.1667, 0.3333, 0.386], ["Ga", 0.3333, 0.6667, 0.386], ["Ga", 0.3333, 0.1667, 0.386], ["Ga", 0.5, 0.5, 0.386], ["Ga", 0.6667, 0.8333, 0.386], ["Ga", 0.5, 0.0, 0.386], ["Ga", 0.6667, 0.3333, 0.386], ["Ga", 0.8333, 0.6667, 0.386], ["Ga", 0.8333, 0.1667, 0.386], ["N", 0.1667, 0.6667, 0.372], ["N", 0.3333, 1.0, 0.372], ["N", 0.1667, 0.1667, 0.372], ["N", 0.3333, 0.5, 0.372], ["N", 0.5, 0.8333, 0.372], ["N", 0.5, 0.3333, 0.372], ["N", 0.6667, 0.6667, 0.372], ["N", 0.8333, 1.0, 0.372], ["N", 0.6667, 0.1667, 0.372], ["N", 0.8333, 0.5, 0.372], ["N", 0.0, 0.8333, 0.372], ["N", 1.0, 0.3333, 0.372], ["H", 0.3333, 1.0, 0.3497], ["H", 0.1667, 0.1667, 0.3497], ["H", 0.3333, 0.5, 0.3497], ["H", 0.5, 0.8333, 0.3497], ["H", 0.6667, 0.6667, 0.3497], ["H", 0.6667, 0.1667, 0.3497], ["H", 0.8333, 0.5, 0.3497], ["H", 0.0, 0.8333, 0.3497], ["H", 1.0, 0.3333, 0.3497], ["Ga", 0.0031, 0.4987, 0.9994], ["Ga", 0.1707, 0.8311, 0.9992], ["Ga", 0.0024, 0.9966, 0.0099], ["Ga", 0.1624, 0.3255, 0.9995], ["Ga", 0.3362, 0.6658, 0.0003], ["Ga", 0.3384, 0.1689, 0.9997], ["Ga", 0.5048, 0.5013, 0.9996], ["Ga", 0.6684, 0.8314, 0.9989], ["Ga", 0.5039, 0.002, 0.9981], ["Ga", 0.6724, 0.3337, 0.9988], ["Ga", 0.8333, 0.6659, 0.9986], ["Ga", 0.8361, 0.1652, 1.0], ["N", 0.1693, 0.6654, 0.0142], ["N", 0.3363, 0.0003, 0.0134], ["N", 0.1702, 0.1646, 0.0151], ["N", 0.3324, 0.4949, 0.0131], ["N", 0.503, 0.8348, 0.0134], ["N", 0.5055, 0.3344, 0.0137], ["N", 0.6691, 0.6673, 0.0142], ["N", 0.8347, 0.9975, 0.0148], ["N", 0.6697, 0.1664, 0.0135], ["N", 0.8365, 0.501, 0.0135], ["N", 0.0026, 0.8291, 0.0142], ["N", 0.0007, 0.3315, 0.0142], ["Ga", 0.167, 0.6661, 0.0565], ["Ga", 0.3342, 0.0, 0.0561], ["Ga", 0.1697, 0.1691, 0.058], ["Ga", 0.3336, 0.4996, 0.0561], ["Ga", 0.5003, 0.8339, 0.0561], ["Ga", 0.5016, 0.334, 0.0563], ["Ga", 0.667, 0.6668, 0.0564], ["Ga", 0.8309, 0.9996, 0.0578], ["Ga", 0.6664, 0.1667, 0.0562], ["Ga", 0.8335, 0.4997, 0.0561], ["Ga", 0.0002, 0.8297, 0.0576], ["Ga", 0.0002, 0.3336, 0.0565], ["N", 0.0, 0.5, 0.0707], ["N", 0.1667, 0.8333, 0.0707], ["N", 0.0, 0.0, 0.0707], ["N", 0.1667, 0.3333, 0.0707], ["N", 0.3333, 0.6667, 0.0707], ["N", 0.3333, 0.1667, 0.0707], ["N", 0.5, 0.5, 0.0707], ["N", 0.6667, 0.8333, 0.0707], ["N", 0.5, 0.0, 0.0707], ["N", 0.6667, 0.3333, 0.0707], ["N", 0.8333, 0.6667, 0.0707], ["N", 0.8333, 0.1667, 0.0707], ["Ga", 0.0, 0.5, 0.1135], ["Ga", 0.1667, 0.8333, 0.1135], ["Ga", 0.0, 0.0, 0.1135], ["Ga", 0.1667, 0.3333, 0.1135], ["Ga", 0.3333, 0.6667, 0.1135], ["Ga", 0.3333, 0.1667, 0.1135], ["Ga", 0.5, 0.5, 0.1135], ["Ga", 0.6667, 0.8333, 0.1135], ["Ga", 0.5, 0.0, 0.1135], ["Ga", 0.6667, 0.3333, 0.1135], ["Ga", 0.8333, 0.6667, 0.1135], ["Ga", 0.8333, 0.1667, 0.1135], ["N", 0.1667, 0.6667, 0.1274], ["N", 0.3333, 1.0, 0.1274], ["N", 0.1667, 0.1667, 0.1274], ["N", 0.3333, 0.5, 0.1274], ["N", 0.5, 0.8333, 0.1274], ["N", 0.5, 0.3333, 0.1274], ["N", 0.6667, 0.6667, 0.1274], ["N", 0.8333, 1.0, 0.1274], ["N", 0.6667, 0.1667, 0.1274], ["N", 0.8333, 0.5, 0.1274], ["N", 0.0, 0.8333, 0.1274], ["N", 1.0, 0.3333, 0.1274], ["Ga", 0.1667, 0.6667, 0.1702], ["Ga", 0.3333, 1.0, 0.1702], ["Ga", 0.1667, 0.1667, 0.1702], ["Ga", 0.3333, 0.5, 0.1702], ["Ga", 0.5, 0.8333, 0.1702], ["Ga", 0.5, 0.3333, 0.1702], ["Ga", 0.6667, 0.6667, 0.1702], ["Ga", 0.8333, 1.0, 0.1702], ["Ga", 0.6667, 0.1667, 0.1702], ["Ga", 0.8333, 0.5, 0.1702], ["Ga", 0.0, 0.8333, 0.1702], ["Ga", 1.0, 0.3333, 0.1702], ["N", 0.0, 0.5, 0.1842], ["N", 0.1667, 0.8333, 0.1842], ["N", 0.0, 0.0, 0.1842], ["N", 0.1667, 0.3333, 0.1842], ["N", 0.3333, 0.6667, 0.1842], ["N", 0.3333, 0.1667, 0.1842], ["N", 0.5, 0.5, 0.1842], ["N", 0.6667, 0.8333, 0.1842], ["N", 0.5, 0.0, 0.1842], ["N", 0.6667, 0.3333, 0.1842], ["N", 0.8333, 0.6667, 0.1842], ["N", 0.8333, 0.1667, 0.1842], ["Ga", 0.0, 0.5, 0.2269], ["Ga", 0.1667, 0.8333, 0.2269], ["Ga", 0.0, 0.0, 0.2269], ["Ga", 0.1667, 0.3333, 0.2269], ["Ga", 0.3333, 0.6667, 0.2269], ["Ga", 0.3333, 0.1667, 0.2269], ["Ga", 0.5, 0.5, 0.2269], ["Ga", 0.6667, 0.8333, 0.2269], ["Ga", 0.5, 0.0, 0.2269], ["Ga", 0.6667, 0.3333, 0.2269], ["Ga", 0.8333, 0.6667, 0.2269], ["Ga", 0.8333, 0.1667, 0.2269], ["N", 0.1667, 0.6667, 0.2409], ["N", 0.3333, 1.0, 0.2409], ["N", 0.1667, 0.1667, 0.2409], ["N", 0.3333, 0.5, 0.2409], ["N", 0.5, 0.8333, 0.2409], ["N", 0.5, 0.3333, 0.2409], ["N", 0.6667, 0.6667, 0.2409], ["N", 0.8333, 1.0, 0.2409], ["N", 0.6667, 0.1667, 0.2409], ["N", 0.8333, 0.5, 0.2409], ["N", 0.0, 0.8333, 0.2409], ["N", 1.0, 0.3333, 0.2409], ["H", 0.3333, 1.0, 0.2632], ["H", 0.1667, 0.1667, 0.2632], ["H", 0.3333, 0.5, 0.2632], ["H", 0.5, 0.8333, 0.2632], ["H", 0.6667, 0.6667, 0.2632], ["H", 0.6667, 0.1667, 0.2632], ["H", 0.8333, 0.5, 0.2632], ["H", 0.0, 0.8333, 0.2632], ["H", 1.0, 0.3333, 0.2632], ["Sm", 0.3455, 0.4378, 0.7477], ["Sm", 0.5662, 0.1081, 0.7452], ["O", 0.4436, 0.6441, 0.7744], ["Sm", 0.8191, 0.0104, 0.8681], ["O", 0.5021, 0.664, 0.9076], ["Sm", 0.1183, 0.1834, 0.6781], ["O", 0.3692, 0.0672, 0.7708], ["O", 0.0096, 0.5037, 0.9596], ["O", 0.0239, 0.6471, 0.8994], ["Sm", 0.023, 0.7765, 0.6774], ["O", 0.3612, 0.3615, 0.901], ["O", 0.9624, 0.2073, 0.842], ["Sm", 0.1759, 0.659, 0.9316], ["O", 0.6867, 0.5172, 0.9049], ["O", 0.4139, 0.0986, 0.7092], ["O", 0.8314, 0.6496, 0.6542], ["O", 0.2392, 0.1001, 0.8275], ["O", 0.8778, 0.405, 0.8358], ["O", 0.5019, 0.1728, 0.9052], ["O", 0.2065, 0.0146, 0.8932], ["O", 0.6757, 0.8375, 0.9593], ["Sm", 0.2619, 0.5536, 0.686], ["O", 0.6608, 0.3127, 0.6541], ["O", 0.3412, 0.6621, 0.9597], ["Sm", 0.1291, 0.6607, 0.739], ["O", 0.8397, 0.1423, 0.9608], ["Sm", 0.0082, 0.3796, 0.8737], ["O", 0.7349, 0.8293, 0.7118], ["O", 0.5109, 0.0124, 0.9576], ["O", 0.3462, 0.7087, 0.6531], ["Sm", 0.9605, 0.2517, 0.7356], ["Sm", 0.3404, 0.21, 0.8683], ["Sm", 0.4593, 0.8214, 0.8075], ["O", 0.5781, 0.0125, 0.65], ["Sm", 0.1576, 0.8207, 0.8722], ["O", 0.5347, 0.2299, 0.8464], ["Sm", 0.2202, 0.9177, 0.8018], ["O", 0.9812, 0.9853, 0.6561], ["O", 0.0474, 0.9403, 0.7808], ["Sm", 0.0623, 0.132, 0.8083], ["O", 0.763, 0.693, 0.7717], ["Sm", 0.5317, 0.7878, 0.7356], ["O", 0.5107, 0.5064, 0.9595], ["Sm", 0.0676, 0.5649, 0.811], ["O", 0.5942, 0.9815, 0.7093], ["O", 0.4053, 0.4008, 0.8357], ["Sm", 0.7811, 0.2013, 0.8102], ["O", 0.6683, 0.805, 0.6519], ["Sm", 0.6475, 0.6388, 0.6818], ["O", 0.7784, 0.294, 0.7302], ["Sm", 0.9025, 0.8684, 0.7428], ["O", 0.2054, 0.8617, 0.6527], ["Sm", 0.3207, 0.0092, 0.9331], ["O", 0.688, 0.3377, 0.9579], ["O", 0.6429, 0.0006, 0.8995], ["O", 0.0299, 0.5843, 0.6922], ["O", 0.1881, 0.5301, 0.8434], ["Sm", 0.8593, 0.5249, 0.9317], ["Sm", 0.3122, 0.4636, 0.9368], ["Sm", 0.7333, 0.4642, 0.7561], ["Sm", 0.4417, 0.2504, 0.8011], ["O", 0.5835, 0.9518, 0.7711], ["O", 0.3011, 0.281, 0.7103], ["Sm", 0.5182, 0.3463, 0.9321], ["Sm", 0.554, 0.5789, 0.8063], ["O", 0.1969, 0.5036, 0.9037], ["Sm", 0.884, 0.7647, 0.8128], ["O", 0.911, 0.2185, 0.6858], ["O", 0.1767, 0.8292, 0.9594], ["O", 0.3279, 0.7534, 0.7141], ["Sm", 0.5101, 0.0313, 0.8684], ["O", 0.8643, 0.9083, 0.9065], ["O", 0.7211, 0.5754, 0.8315], ["O", 0.9526, 0.5469, 0.7692], ["O", 0.1531, 0.4553, 0.732], ["O", 0.5175, 0.7082, 0.8368], ["O", 0.6851, 0.4726, 0.7074], ["O", 0.4541, 0.5864, 0.7095], ["Sm", 0.4748, 0.294, 0.6819], ["O", 0.3417, 0.8937, 0.8389], ["Sm", 0.2315, 0.0925, 0.7388], ["O", 0.2389, 0.7408, 0.7832], ["Sm", 0.7223, 0.1833, 0.9282], ["O", 0.9233, 0.1816, 0.7802], ["O", 0.6511, 0.0211, 0.8368], ["Sm", 0.4019, 0.9191, 0.6804], ["O", 0.8167, 0.3583, 0.8977], ["O", 0.0707, 0.8391, 0.7234], ["O", 0.2989, 0.1695, 0.6534], ["O", 0.2389, 0.2406, 0.7734], ["Sm", 0.3736, 0.5486, 0.8673], ["Sm", 0.8263, 0.3891, 0.6871], ["O", 0.9317, 0.1889, 0.902], ["Sm", 0.7185, 0.4272, 0.862], ["O", 0.1714, 0.3738, 0.6535], ["Sm", 0.7109, 0.7126, 0.9257], ["O", 0.498, 0.4763, 0.6536], ["O", 0.9051, 0.9411, 0.8335], ["O", 0.8357, 0.6754, 0.959], ["O", 0.5215, 0.4249, 0.7706], ["O", 0.6474, 0.2661, 0.7835], ["O", 0.023, 0.0859, 0.7232], ["Sm", 0.7463, 0.9946, 0.6782], ["O", 0.3451, 0.1819, 0.9599], ["Sm", 0.9767, 0.096, 0.9351], ["Sm", 0.5132, 0.8391, 0.9315], ["O", 0.0532, 0.7401, 0.8293], ["O", 0.1472, 0.2865, 0.9603], ["O", 0.3348, 0.8463, 0.9041]]}, "structure_after_r2scan": {"lattice_angstrom": [[9.567, 5.524, 0.0], [-9.567, 5.524, 0.0], [0.0, 0.0, 45.78]], "sites_fractional": [["Ga", 0.0015, 0.5033, 0.605], ["Ga", 0.178, 0.8409, 0.6114], ["Ga", 0.9979, 0.9966, 0.6142], ["Ga", 0.1738, 0.3427, 0.6124], ["Ga", 0.3407, 0.6737, 0.6135], ["Ga", 0.329, 0.1657, 0.6138], ["Ga", 0.4969, 0.4963, 0.6128], ["Ga", 0.6616, 0.8261, 0.6113], ["Ga", 0.513, 0.0028, 0.6121], ["Ga", 0.6613, 0.3303, 0.6133], ["Ga", 0.8301, 0.6632, 0.613], ["Ga", 0.8313, 0.1669, 0.6056], ["N", 0.1695, 0.6685, 0.5983], ["N", 0.3443, 0.0067, 0.5985], ["N", 0.1615, 0.1675, 0.5991], ["N", 0.3364, 0.5065, 0.5979], ["N", 0.5023, 0.8343, 0.5967], ["N", 0.4968, 0.33, 0.5984], ["N", 0.6662, 0.6613, 0.5977], ["N", 0.8329, 0.9997, 0.5988], ["N", 0.6702, 0.1726, 0.5965], ["N", 0.8314, 0.497, 0.5984], ["N", 0.0021, 0.8323, 0.5995], ["N", 0.0007, 0.3346, 0.598], ["Ga", 0.1697, 0.6691, 0.5554], ["Ga", 0.3359, 0.0024, 0.5564], ["Ga", 0.1662, 0.1664, 0.5568], ["Ga", 0.3349, 0.5018, 0.5562], ["Ga", 0.5001, 0.8334, 0.5555], ["Ga", 0.4988, 0.3327, 0.5565], ["Ga", 0.6659, 0.6651, 0.556], ["Ga", 0.8334, 0.998, 0.5557], ["Ga", 0.6651, 0.1673, 0.5548], ["Ga", 0.8307, 0.4995, 0.5555], ["Ga", 0.9999, 0.8331, 0.5568], ["Ga", 0.0015, 0.3332, 0.5546], ["N", 0.0, 0.5, 0.5422], ["N", 0.1667, 0.8333, 0.5422], ["N", 0.0, 0.0, 0.5422], ["N", 0.1667, 0.3333, 0.5422], ["N", 0.3333, 0.6667, 0.5422], ["N", 0.3333, 0.1667, 0.5422], ["N", 0.5, 0.5, 0.5422], ["N", 0.6667, 0.8333, 0.5422], ["N", 0.5, 0.0, 0.5422], ["N", 0.6667, 0.3333, 0.5422], ["N", 0.8333, 0.6667, 0.5422], ["N", 0.8333, 0.1667, 0.5422], ["Ga", 0.0, 0.5, 0.4994], ["Ga", 0.1667, 0.8333, 0.4994], ["Ga", 0.0, 0.0, 0.4994], ["Ga", 0.1667, 0.3333, 0.4994], ["Ga", 0.3333, 0.6667, 0.4994], ["Ga", 0.3333, 0.1667, 0.4994], ["Ga", 0.5, 0.5, 0.4994], ["Ga", 0.6667, 0.8333, 0.4994], ["Ga", 0.5, 0.0, 0.4994], ["Ga", 0.6667, 0.3333, 0.4994], ["Ga", 0.8333, 0.6667, 0.4994], ["Ga", 0.8333, 0.1667, 0.4994], ["N", 0.1667, 0.6667, 0.4854], ["N", 0.3333, 1.0, 0.4854], ["N", 0.1667, 0.1667, 0.4854], ["N", 0.3333, 0.5, 0.4854], ["N", 0.5, 0.8333, 0.4854], ["N", 0.5, 0.3333, 0.4854], ["N", 0.6667, 0.6667, 0.4854], ["N", 0.8333, 1.0, 0.4854], ["N", 0.6667, 0.1667, 0.4854], ["N", 0.8333, 0.5, 0.4854], ["N", 0.0, 0.8333, 0.4854], ["N", 1.0, 0.3333, 0.4854], ["Ga", 0.1667, 0.6667, 0.4427], ["Ga", 0.3333, 1.0, 0.4427], ["Ga", 0.1667, 0.1667, 0.4427], ["Ga", 0.3333, 0.5, 0.4427], ["Ga", 0.5, 0.8333, 0.4427], ["Ga", 0.5, 0.3333, 0.4427], ["Ga", 0.6667, 0.6667, 0.4427], ["Ga", 0.8333, 1.0, 0.4427], ["Ga", 0.6667, 0.1667, 0.4427], ["Ga", 0.8333, 0.5, 0.4427], ["Ga", 0.0, 0.8333, 0.4427], ["Ga", 1.0, 0.3333, 0.4427], ["N", 0.0, 0.5, 0.4287], ["N", 0.1667, 0.8333, 0.4287], ["N", 0.0, 0.0, 0.4287], ["N", 0.1667, 0.3333, 0.4287], ["N", 0.3333, 0.6667, 0.4287], ["N", 0.3333, 0.1667, 0.4287], ["N", 0.5, 0.5, 0.4287], ["N", 0.6667, 0.8333, 0.4287], ["N", 0.5, 0.0, 0.4287], ["N", 0.6667, 0.3333, 0.4287], ["N", 0.8333, 0.6667, 0.4287], ["N", 0.8333, 0.1667, 0.4287], ["Ga", 0.0, 0.5, 0.386], ["Ga", 0.1667, 0.8333, 0.386], ["Ga", 0.0, 0.0, 0.386], ["Ga", 0.1667, 0.3333, 0.386], ["Ga", 0.3333, 0.6667, 0.386], ["Ga", 0.3333, 0.1667, 0.386], ["Ga", 0.5, 0.5, 0.386], ["Ga", 0.6667, 0.8333, 0.386], ["Ga", 0.5, 0.0, 0.386], ["Ga", 0.6667, 0.3333, 0.386], ["Ga", 0.8333, 0.6667, 0.386], ["Ga", 0.8333, 0.1667, 0.386], ["N", 0.1667, 0.6667, 0.372], ["N", 0.3333, 1.0, 0.372], ["N", 0.1667, 0.1667, 0.372], ["N", 0.3333, 0.5, 0.372], ["N", 0.5, 0.8333, 0.372], ["N", 0.5, 0.3333, 0.372], ["N", 0.6667, 0.6667, 0.372], ["N", 0.8333, 1.0, 0.372], ["N", 0.6667, 0.1667, 0.372], ["N", 0.8333, 0.5, 0.372], ["N", 0.0, 0.8333, 0.372], ["N", 1.0, 0.3333, 0.372], ["H", 0.3333, 1.0, 0.3497], ["H", 0.1667, 0.1667, 0.3497], ["H", 0.3333, 0.5, 0.3497], ["H", 0.5, 0.8333, 0.3497], ["H", 0.6667, 0.6667, 0.3497], ["H", 0.6667, 0.1667, 0.3497], ["H", 0.8333, 0.5, 0.3497], ["H", 0.0, 0.8333, 0.3497], ["H", 1.0, 0.3333, 0.3497], ["Ga", 0.0042, 0.4972, 0.9991], ["Ga", 0.1651, 0.8269, 0.9999], ["Ga", 0.0006, 0.9974, 0.0101], ["Ga", 0.1585, 0.3217, 0.0007], ["Ga", 0.3325, 0.6659, 0.0014], ["Ga", 0.3357, 0.1689, 0.0019], ["Ga", 0.5037, 0.5019, 0.0009], ["Ga", 0.6684, 0.8317, 0.001], ["Ga", 0.5027, 0.0052, 0.9999], ["Ga", 0.6746, 0.3331, 0.0002], ["Ga", 0.8312, 0.6655, 0.0007], ["Ga", 0.8379, 0.162, 0.0003], ["N", 0.1663, 0.6639, 0.015], ["N", 0.3321, 0.998, 0.0139], ["N", 0.1683, 0.1635, 0.0166], ["N", 0.3303, 0.4944, 0.0135], ["N", 0.5008, 0.8353, 0.0139], ["N", 0.5066, 0.3347, 0.0142], ["N", 0.6669, 0.6663, 0.0155], ["N", 0.8333, 0.996, 0.0164], ["N", 0.6719, 0.1662, 0.0143], ["N", 0.8383, 0.5013, 0.0139], ["N", 0.0007, 0.8299, 0.0149], ["N", 0.999, 0.3305, 0.0148], ["Ga", 0.1662, 0.6657, 0.0568], ["Ga", 0.3333, 0.9993, 0.0564], ["Ga", 0.1689, 0.1687, 0.0586], ["Ga", 0.333, 0.4994, 0.0562], ["Ga", 0.4997, 0.834, 0.0564], ["Ga", 0.502, 0.3343, 0.0566], ["Ga", 0.6666, 0.6666, 0.0572], ["Ga", 0.831, 0.9997, 0.0583], ["Ga", 0.6673, 0.1668, 0.0565], ["Ga", 0.8343, 0.4998, 0.0563], ["Ga", 0.0002, 0.8304, 0.0578], ["Ga", 0.9997, 0.3336, 0.0567], ["N", 0.0, 0.5, 0.0707], ["N", 0.1667, 0.8333, 0.0707], ["N", 0.0, 0.0, 0.0707], ["N", 0.1667, 0.3333, 0.0707], ["N", 0.3333, 0.6667, 0.0707], ["N", 0.3333, 0.1667, 0.0707], ["N", 0.5, 0.5, 0.0707], ["N", 0.6667, 0.8333, 0.0707], ["N", 0.5, 0.0, 0.0707], ["N", 0.6667, 0.3333, 0.0707], ["N", 0.8333, 0.6667, 0.0707], ["N", 0.8333, 0.1667, 0.0707], ["Ga", 0.0, 0.5, 0.1135], ["Ga", 0.1667, 0.8333, 0.1135], ["Ga", 0.0, 0.0, 0.1135], ["Ga", 0.1667, 0.3333, 0.1135], ["Ga", 0.3333, 0.6667, 0.1135], ["Ga", 0.3333, 0.1667, 0.1135], ["Ga", 0.5, 0.5, 0.1135], ["Ga", 0.6667, 0.8333, 0.1135], ["Ga", 0.5, 0.0, 0.1135], ["Ga", 0.6667, 0.3333, 0.1135], ["Ga", 0.8333, 0.6667, 0.1135], ["Ga", 0.8333, 0.1667, 0.1135], ["N", 0.1667, 0.6667, 0.1274], ["N", 0.3333, 1.0, 0.1274], ["N", 0.1667, 0.1667, 0.1274], ["N", 0.3333, 0.5, 0.1274], ["N", 0.5, 0.8333, 0.1274], ["N", 0.5, 0.3333, 0.1274], ["N", 0.6667, 0.6667, 0.1274], ["N", 0.8333, 1.0, 0.1274], ["N", 0.6667, 0.1667, 0.1274], ["N", 0.8333, 0.5, 0.1274], ["N", 0.0, 0.8333, 0.1274], ["N", 1.0, 0.3333, 0.1274], ["Ga", 0.1667, 0.6667, 0.1702], ["Ga", 0.3333, 1.0, 0.1702], ["Ga", 0.1667, 0.1667, 0.1702], ["Ga", 0.3333, 0.5, 0.1702], ["Ga", 0.5, 0.8333, 0.1702], ["Ga", 0.5, 0.3333, 0.1702], ["Ga", 0.6667, 0.6667, 0.1702], ["Ga", 0.8333, 1.0, 0.1702], ["Ga", 0.6667, 0.1667, 0.1702], ["Ga", 0.8333, 0.5, 0.1702], ["Ga", 0.0, 0.8333, 0.1702], ["Ga", 1.0, 0.3333, 0.1702], ["N", 0.0, 0.5, 0.1842], ["N", 0.1667, 0.8333, 0.1842], ["N", 0.0, 0.0, 0.1842], ["N", 0.1667, 0.3333, 0.1842], ["N", 0.3333, 0.6667, 0.1842], ["N", 0.3333, 0.1667, 0.1842], ["N", 0.5, 0.5, 0.1842], ["N", 0.6667, 0.8333, 0.1842], ["N", 0.5, 0.0, 0.1842], ["N", 0.6667, 0.3333, 0.1842], ["N", 0.8333, 0.6667, 0.1842], ["N", 0.8333, 0.1667, 0.1842], ["Ga", 0.0, 0.5, 0.2269], ["Ga", 0.1667, 0.8333, 0.2269], ["Ga", 0.0, 0.0, 0.2269], ["Ga", 0.1667, 0.3333, 0.2269], ["Ga", 0.3333, 0.6667, 0.2269], ["Ga", 0.3333, 0.1667, 0.2269], ["Ga", 0.5, 0.5, 0.2269], ["Ga", 0.6667, 0.8333, 0.2269], ["Ga", 0.5, 0.0, 0.2269], ["Ga", 0.6667, 0.3333, 0.2269], ["Ga", 0.8333, 0.6667, 0.2269], ["Ga", 0.8333, 0.1667, 0.2269], ["N", 0.1667, 0.6667, 0.2409], ["N", 0.3333, 1.0, 0.2409], ["N", 0.1667, 0.1667, 0.2409], ["N", 0.3333, 0.5, 0.2409], ["N", 0.5, 0.8333, 0.2409], ["N", 0.5, 0.3333, 0.2409], ["N", 0.6667, 0.6667, 0.2409], ["N", 0.8333, 1.0, 0.2409], ["N", 0.6667, 0.1667, 0.2409], ["N", 0.8333, 0.5, 0.2409], ["N", 0.0, 0.8333, 0.2409], ["N", 1.0, 0.3333, 0.2409], ["H", 0.3333, 1.0, 0.2632], ["H", 0.1667, 0.1667, 0.2632], ["H", 0.3333, 0.5, 0.2632], ["H", 0.5, 0.8333, 0.2632], ["H", 0.6667, 0.6667, 0.2632], ["H", 0.6667, 0.1667, 0.2632], ["H", 0.8333, 0.5, 0.2632], ["H", 0.0, 0.8333, 0.2632], ["H", 1.0, 0.3333, 0.2632], ["Sm", 0.3266, 0.4355, 0.7485], ["Sm", 0.5636, 0.1091, 0.7451], ["O", 0.4233, 0.6397, 0.7754], ["Sm", 0.7977, 0.9718, 0.8678], ["O", 0.4858, 0.6685, 0.9096], ["Sm", 0.1127, 0.1862, 0.6763], ["O", 0.364, 0.0577, 0.7714], ["O", 0.0146, 0.494, 0.9594], ["O", 0.0104, 0.6651, 0.8977], ["Sm", 0.0218, 0.793, 0.674], ["O", 0.3626, 0.3711, 0.903], ["O", 0.9327, 0.1657, 0.8419], ["Sm", 0.1738, 0.661, 0.926], ["O", 0.6801, 0.5096, 0.9049], ["O", 0.4103, 0.1016, 0.7093], ["O", 0.8272, 0.636, 0.6523], ["O", 0.2322, 0.0867, 0.8305], ["O", 0.8724, 0.3873, 0.8357], ["O", 0.4769, 0.1688, 0.9043], ["O", 0.1692, 0.0387, 0.9015], ["O", 0.674, 0.8365, 0.9618], ["Sm", 0.2543, 0.5535, 0.6848], ["O", 0.6536, 0.3124, 0.6524], ["O", 0.3273, 0.6647, 0.9613], ["Sm", 0.1279, 0.6718, 0.7374], ["O", 0.8516, 0.127, 0.9623], ["Sm", 0.0001, 0.3554, 0.8721], ["O", 0.7347, 0.8289, 0.7088], ["O", 0.5077, 0.029, 0.9599], ["O", 0.352, 0.715, 0.6518], ["Sm", 0.9497, 0.2488, 0.7357], ["Sm", 0.34, 0.212, 0.8715], ["Sm", 0.4537, 0.8194, 0.8094], ["O", 0.584, 0.0184, 0.6488], ["Sm", 0.1001, 0.8467, 0.8701], ["O", 0.5384, 0.2215, 0.8464], ["Sm", 0.205, 0.8997, 0.8015], ["O", 0.9766, 0.979, 0.6543], ["O", 0.0338, 0.9417, 0.7803], ["Sm", 0.0639, 0.1258, 0.8097], ["O", 0.7245, 0.7159, 0.771], ["Sm", 0.5433, 0.7883, 0.7373], ["O", 0.5091, 0.5128, 0.961], ["Sm", 0.0598, 0.5341, 0.8073], ["O", 0.6035, 0.9881, 0.7098], ["O", 0.402, 0.3931, 0.8378], ["Sm", 0.762, 0.1809, 0.8102], ["O", 0.6688, 0.8067, 0.6496], ["Sm", 0.6407, 0.6366, 0.6799], ["O", 0.7797, 0.3075, 0.7296], ["Sm", 0.897, 0.8539, 0.7406], ["O", 0.2089, 0.8655, 0.6503], ["Sm", 0.2995, 0.0056, 0.936], ["O", 0.6949, 0.3367, 0.9598], ["O", 0.6421, 0.9955, 0.9013], ["O", 0.0442, 0.5981, 0.6884], ["O", 0.1844, 0.5024, 0.8398], ["Sm", 0.8636, 0.5329, 0.9338], ["Sm", 0.2988, 0.4602, 0.9401], ["Sm", 0.7236, 0.4642, 0.7555], ["Sm", 0.4431, 0.2473, 0.8026], ["O", 0.6024, 0.9667, 0.7743], ["O", 0.2879, 0.2816, 0.7096], ["Sm", 0.5181, 0.3419, 0.9354], ["Sm", 0.5397, 0.5741, 0.8056], ["O", 0.1855, 0.4925, 0.9021], ["Sm", 0.8734, 0.7364, 0.8085], ["O", 0.916, 0.2339, 0.6824], ["O", 0.1525, 0.8136, 0.9603], ["O", 0.3376, 0.7612, 0.7151], ["Sm", 0.4948, 0.0178, 0.8707], ["O", 0.8629, 0.8824, 0.9058], ["O", 0.7047, 0.5276, 0.8207], ["O", 0.9425, 0.6154, 0.7695], ["O", 0.1359, 0.4603, 0.7321], ["O", 0.5325, 0.7133, 0.8397], ["O", 0.6888, 0.4815, 0.7061], ["O", 0.4494, 0.5831, 0.7098], ["Sm", 0.4722, 0.2973, 0.682], ["O", 0.3226, 0.8842, 0.8399], ["Sm", 0.2256, 0.0898, 0.7385], ["O", 0.2347, 0.7297, 0.7827], ["Sm", 0.7446, 0.1841, 0.9301], ["O", 0.9558, 0.2443, 0.7836], ["O", 0.6338, 0.9969, 0.838], ["Sm", 0.4024, 0.923, 0.6799], ["O", 0.8251, 0.3601, 0.8983], ["O", 0.0859, 0.8515, 0.7209], ["O", 0.2946, 0.1627, 0.6526], ["O", 0.2334, 0.2345, 0.775], ["Sm", 0.37, 0.544, 0.869], ["Sm", 0.8331, 0.4015, 0.6842], ["O", 0.928, 0.167, 0.9018], ["Sm", 0.7189, 0.424, 0.8616], ["O", 0.1675, 0.3783, 0.6507], ["Sm", 0.6927, 0.7007, 0.9271], ["O", 0.4784, 0.4728, 0.6517], ["O", 0.9347, 0.904, 0.8413], ["O", 0.826, 0.6743, 0.9615], ["O", 0.5077, 0.4178, 0.7682], ["O", 0.6466, 0.267, 0.7829], ["O", 0.0052, 0.0788, 0.722], ["Sm", 0.7527, 1.0, 0.6767], ["O", 0.3331, 0.186, 0.9627], ["Sm", 0.0006, 0.0765, 0.9323], ["Sm", 0.51, 0.8478, 0.9365], ["O", 0.0381, 0.707, 0.8295], ["O", 0.1389, 0.2738, 0.9624], ["O", 0.3306, 0.8606, 0.905]]}, "definitions": "The barrier for holes is the channel's valence edge less the insulator's, and that for electrons is the insulator's conduction edge less the channel's. By our own rule, the glass's valence edge passes over one filled level for every 20 anions, which in oxides usually puts it 0.2 to 0.7 eV under the highest, and with nitrogen can put it further. Its conduction edge passes over up to as many empty levels that are spread over fewer than ten atoms.", "run_times": ["r²SCAN and HSE06 on the channel's crystal in our DFT code (4 atoms): 11 s on 16 vCPUs (Intel Xeon).", "melt, quench and vibrations of the glass with PET-MAD, 6 runs (95 atoms): 1,280 to 1,773 s each on 4 vCPUs (AMD EPYC).", "r²SCAN relaxation of the glass in our DFT code, 6 runs (95 atoms): 160 to 521 s each on 16 vCPUs (AMD EPYC, Intel Xeon).", "levels of the glass in our DFT code, once with HSE06 and twice with dielectric-dependent PBE0, 6 runs (95 atoms): 225 to 435 s each on 16 vCPUs (AMD EPYC, Intel Xeon).", "melt and quench of the insulator on the channel with PET-MAD, 10 runs (277 atoms): 1,149 to 1,842 s each on 16 vCPUs (AMD EPYC).", "r²SCAN relaxation of the stack in our DFT code, 10 runs (367 atoms): 485 to 1,009 s each on 16 vCPUs (AMD EPYC, Intel Xeon)."]}